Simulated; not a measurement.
{"formula": "Cu3NbTeSe3", "space_group": "R3m", "property": "lattice thermal conductivity", "of": {"temperature_K": 600}, "method": {"name": "the phonons' Boltzmann equation with three-phonon, four-phonon and isotope scattering, and wave-like tunnelling between branches, on forces from r²SCAN", "program": "The DFT code, phono3py 4.13 and FourPhonon 1.3, with our own scripts for the force constants", "known_error": "In our test of r²SCAN near 300 K on 7 crystals with such strongly damped phonons, it was typically a factor of 1.4 from the measured value, and mostly too low."}, "notes": ["Te and Se are ordered here on sites with like surroundings, over which a real sample may mix them at random. The conductivity is the ordered model's. Scattering by disorder is left out, so the disordered alloy's may be several times lower, above all where it mixes unlike masses.", "The conductivity is a mean over directions, for the perfect lattice as it is at 0 K, whether or not that survives to this temperature.", "The force constants were fitted to the forces in 170 randomly displaced supercells, with Born charges found by perturbation theory with r²SCAN.", "The strongest bonds set the cubic forces' share, which says little of a loosely held atom.", "The carriers' medians are weighted by the heat that each mode carries, and that of the free path needn't be the product of the other two. These medians follow whichever modes still carry the heat, so more scattering can raise them.", "Branches are counted from the lowest at each wavevector.", "The phonons' mesh has 1,701 wavevectors, and a listed mode's share of the heat is that of all its equivalent wavevectors together. The modes nearest Γ also stand for the longer waves that the mesh misses, so their shares, and those of the lowest frequencies, depend on the mesh. The four-phonon rates are sampled at random, so the lifetime and share of a mode that is scattered mostly that way can be far off.", "Tunnelling between branches is in the conductivity, and is left out of the shares of the heat and of the medians.", "Wavevectors q are in the reciprocal axes of the conventional cell.", "The values leave out spin–orbit coupling.", "The remaining notes are on the crystal's structure and ground state.", "r²SCAN puts Cu's and Ag's filled d levels too high, so such a compound's gap is typically 0.6 to 1.1 eV too narrow, and can close."], "caution": "Some of these results are doubtful; see the notes after them.", "values": {"conductivity_W_per_m_K": 2.2, "conductivity_by_axis_W_per_m_K": {"a": 2.1, "b": 2.1, "c": 2.3}, "isotopically_pure_conductivity_W_per_m_K": 2.2, "conductivity_in_100_nm_grains_W_per_m_K": 1.5, "frequency_below_which_heat_is_carried_in_100_nm_grains_cm-1": {"50%": 42, "90%": 75}, "percent_of_heat_by_the_lowest_three_branches_in_100_nm_grains": 83, "lattice_thermal_diffusivity_mm2_per_s": 1.3, "isochoric_heat_capacity_MJ_per_m3_K": 1.73, "heat_carriers": {"median_free_path_nm": 35, "median_speed_km_per_s": 1.9, "median_lifetime_ps": 15, "percent_of_heat_capacity_that_carries_half_the_heat": 0.88}, "frequency_below_which_heat_is_carried_cm-1": {"50%": 34, "90%": 68}, "percent_of_heat_by_frequency_cm-1": {"0 to 20": 21, "20 to 30": 21, "30 to 40": 17, "40 to 50": 14, "50 to 60": 10, "60 to 70": 7, "70 to 80": 4, "80 to 90": 1, "over 90": 4}, "percent_of_heat_by_branch": {"1": 27, "2": 28, "3": 33, "4": 4, "5": 2, "6": 1, "7 to 24": 4}, "modes_that_carry_the_most_heat": [{"branch": 3, "at": "q = (1/9, 0, 0)", "equivalent_wavevectors": 6, "frequency_cm-1": 18, "speed_km_per_s": 3.4, "lifetime_ps": 51, "percent_of_heat": 3.9}, {"branch": 3, "at": "q = (0, 0, 1/7)", "equivalent_wavevectors": 2, "frequency_cm-1": 17, "speed_km_per_s": 3.4, "lifetime_ps": 120, "percent_of_heat": 3.2}, {"branch": 3, "at": "q = (1/9, 0, 1/7)", "equivalent_wavevectors": 6, "frequency_cm-1": 26, "speed_km_per_s": 3.5, "lifetime_ps": 39, "percent_of_heat": 2.8}, {"branch": 3, "at": "q = (0, 1/9, 1/7)", "equivalent_wavevectors": 6, "frequency_cm-1": 25, "speed_km_per_s": 3.3, "lifetime_ps": 42, "percent_of_heat": 2.7}, {"branch": 2, "at": "q = (1/9, 0, 0)", "equivalent_wavevectors": 6, "frequency_cm-1": 12, "speed_km_per_s": 2.2, "lifetime_ps": 76, "percent_of_heat": 2.5}, {"branch": 1, "at": "q = (0, 1/9, 1/7)", "equivalent_wavevectors": 6, "frequency_cm-1": 14, "speed_km_per_s": 1.9, "lifetime_ps": 84, "percent_of_heat": 1.8}, {"branch": 1, "at": "q = (1/9, 0, 1/7)", "equivalent_wavevectors": 6, "frequency_cm-1": 14, "speed_km_per_s": 1.9, "lifetime_ps": 82, "percent_of_heat": 1.6}, {"branch": 2, "at": "q = (0, 1/9, 1/7)", "equivalent_wavevectors": 6, "frequency_cm-1": 16, "speed_km_per_s": 2.2, "lifetime_ps": 59, "percent_of_heat": 1.6}], "heat_capacity_weighted_anharmonic_linewidth_percent_of_frequency": 4.2, "that_linewidth_without_four_phonon_scattering_percent": 1.6, "cubic_forces_at_classical_thermal_displacements_percent_of_harmonic": 28, "four_phonon_percent_of_heat_carrying_phonons_scattering": 15, "tunnelling_percent_of_conductivity": 3}, "structure": {"cell": {"a": 8.19, "c": 9.767}, "sites": [["Cu", "9b", 0.165, 0.835, 0], ["Nb", "3a", 0, 0, 0.1674], ["Te", "3a", 0, 0, 0.4388], ["Se", "9b", 0.1711, 0.8289, 0.7498]], "relaxed_in": "r²SCAN", "starting_structure": "a calculated one from the Open Quantum Materials Database"}, "ground_state": {"method": "r²SCAN", "program": "dft", "energy_above_hull_meV_per_atom": 0, "magnetic_order": "none"}, "notes_on_the_results": {"notes": ["The conductivity would be 22% higher without four-phonon scattering, and 1% lower in the relaxation-time approximation.", "Our own correction for the longest sound waves, which phono3py's mesh samples poorly, gives 10% of the conductivity.", "The grains' walls are taken to scatter every phonon. The conductivity in grains includes 0.08 W/(m K) of tunnelling, which was calculated again with the walls' scattering added to the modes' widths.", "Tunnelling isn't calculated again for the mean values without four-phonon scattering and with one isotope of each element, but is held at 0.08 W/(m K).", "By the fitted force constants, the lowest optical mode at Γ is 72 cm⁻¹, with 49% of its kinetic energy on Cu, 27% on Te and 24% on Se; and the lowest mode of the waves that double the cell, at q = (1/2, 0, 1/2), is 40 cm⁻¹, with 40% of its kinetic energy on Se, 32% on Cu, 15% on Nb and 13% on Te. Under 40 cm⁻¹ the fit can be off by tens of cm⁻¹, and can hide a weak instability. A mode can be low because its atoms are heavy, so these shares needn't show which atom is held most loosely.", "At 600 K its phonons are strongly damped. Heat then also shifts their frequencies, which is left out, and can change the value by a third or more.", "A separate calculation of its harmonic spectrum, by frozen waves, found no imaginary mode at its own wavevectors."]}, "run_times": {"this_property": ["Drawing of randomly displaced supercells: 2 s on 4 vCPUs (AMD EPYC).", "r²SCAN single point, 60 runs: from 11 s (40 atoms, 2×2×2 k-mesh) to 28 s (40 atoms, 12 k-points) on 16 vCPUs, summing to 17 min.", "r²SCAN single point, 114 runs: from 17 s (24 atoms, 2×2×2 k-mesh) to 54 s (40 atoms, 6 k-points) on 4 vCPUs (AMD EPYC), summing to 60 min.", "r²SCAN DFPT permittivity and Born charges with their ground state (8 atoms, 108 k-points, further k-points of its own for the field's response): 23 s on 16 vCPUs (AMD EPYC).", "phono3py and FourPhonon, phonon Boltzmann transport with three-phonon scattering and randomly sampled four-phonon processes, after a fit of force constants to given forces (8 atoms, 1,701 three-phonon q-points): 2.9 min on 16 vCPUs (Intel Xeon).", "Together these used 9.3 vCPU-hours."]}}